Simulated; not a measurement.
{"formula": "Cu2HgO4", "space_group": "I4_1/a", "property": "point defect", "of": {"defect": "F on O's site"}, "method": {"name": "HSE06 supercell at one k-point, with the atoms held where r²SCAN left them after a search in PBEsol, and corrected for its size", "program": "VASP 6.6.1, with our DFT code for the band gap and the permittivities, and pydefect 0.10.1 for the correction"}, "notes": ["Charges from +1 to −1 were calculated, in a supercell of 84 atoms whose images lie 10.2 Å apart. There, at one mean-value k-point, away from Γ, VASP relaxed nine defect structures with PBEsol, and then, with r²SCAN, the best at each charge that the defect held. A relaxation stops, often at its first step in the second functional, once it is predicted to gain under 4 meV more in the first or 8 meV in the second, and that gain is counted. One that runs out of steps may have up to 50 meV left. The size correction (after Kumagai and Oba) uses a static permittivity of 14.0 to 18.8 by axis, from our DFT code's perturbation theory with r²SCAN. That functional gives this crystal a direct gap of only 0.51 eV, so the permittivity is a rough one, from a coarse k-mesh that avoids the points of high symmetry.", "Only the nearest neighbours are listed, so longer bonds may be left out."], "caution": "Some of these results are doubtful; see the notes after them.", "values": {"host_band_gap_eV": 1.61, "stable_charges": [1, 0], "transition_levels": [{"charges": "+1/0", "above_valence_band_eV": 0.75, "below_conduction_band_eV": 0.85}]}, "structure": {"origin_choice": 2, "cell": {"a": 5.762, "c": 9.348}, "sites": [["Cu", "8c", 0, 0, 0], ["Hg", "4b", 0, 0.25, 0.625], ["O", "16f", 0.1367, 0.0211, 0.824]], "relaxed_in": "r²SCAN", "starting_structure": "a calculated one, made by putting other elements into a structure from the Materials Project or the Crystallography Open Database and relaxing it with the learned potential PET-OMat"}, "ground_state": {"method": "r²SCAN", "program": "our DFT code", "energy_above_hull_meV_per_atom": 0, "magnetic_order": "none"}, "notes_on_the_results": {"notes": ["VASP then ran HSE06 on four of the defect's structures and on the perfect cell, with the atoms held. Those are the states that were stable in r²SCAN or might become so, and the hybrid hasn't tested any other charge. The valence-band top is the perfect cell's highest level, moved by r²SCAN's step from its k-point to the true top, and the gap of 1.6 eV is HSE06's by our DFT code. These values leave out spin–orbit coupling, which narrows the ground state's gap by 0.02 eV.", "As the Fermi level rises through the gap, the defect's charge goes from +1 to 0. (+1/0) lies 0.75 eV above the valence-band top and 0.85 eV below the conduction-band bottom. No negative state was found to be stable in the gap.", "Counting from the valence-band top, the study from r²SCAN's energies, in the same gap, has (+1/0) at 1.19 eV.", "At a charge of +1, it has 2 Cu at 1.89 Å, where O had 2 Cu at 1.83 Å. At a charge of 0, with one unpaired electron and 64% of the atoms' spin on one Cu, it has 2 Cu at 1.86 to 1.98 Å, where O had 2 Cu at 1.83 Å.", "At a charge of −1 the extra electrons spread widely from each of the search's usual starting structures that settled in PBEsol, whose conduction band lies too low. So three distorted starting structures were relaxed again at a k-point where that band lies 0.17 eV higher. None gave a settled structure with those electrons localised in the gap. A DX centre isn't ruled out.", "The remaining notes are on the crystal's structure and ground state.", "Learned potentials relaxed some other structures of this formula and put them higher, and DFT didn't calculate them, so one may still be lower.", "In r²SCAN, a gap as narrow as this crystal's is often half the real one, or less."], "on_the_method": {"known_error": "Twenty donors' levels were 0.13 eV from measured ones on average, but the eight deeper than 0.1 eV were 0.3 off and the worst 1.2."}}, "run_times": {"this_property": ["Our DFT code, r²SCAN single point (14 atoms, 4×4×4 k-mesh): 6 s on 4 vCPUs (Intel Xeon).", "Our DFT code, HSE06 single point with band energies (14 atoms, 5×5×5 k-mesh, bands at 1 k-point): 1.8 min on 16 vCPUs (Intel Xeon).", "Our DFT code, r²SCAN single point with band energies (14 atoms, 5×5×5 k-mesh, bands at 4 k-points): 6 s on 4 vCPUs (Intel Xeon).", "Our DFT code, r²SCAN DFPT permittivity and Born charges with their ground state (14 atoms, 4×4×4 k-mesh): 4.7 min on 16 vCPUs (Intel Xeon).", "Our DFT code, r²SCAN DFPT Γ-point phonons with their ground state (14 atoms, 4×4×4 k-mesh): 16 min on 16 vCPUs (Intel Xeon).", "pydefect, finite-size charge corrections, 14 runs: 2 to 3 s each on 4 vCPUs, summing to 31 s.", "Its runs, timed or not, include those on the perfect crystal, and the semilocal search for the defect's structures."]}}